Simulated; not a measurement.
{"formula": "Ca2AgAu7", "space_group": "P-4m2", "property": "Bader charges", "method": {"name": "r²SCAN, with Bader's analysis of the density", "program": "our DFT code", "known_error": "In our tests on over 100 crystals, our DFT code's and VASP's mean charges of an element differed by 0.01 e in the median, and by about 0.3 e at most, in perchlorates, where our DFT code's match a calculation with all the electrons."}, "notes": ["Sites are numbered by element in the order of the structure's list, and are given only where an element's atoms differ by 0.05 e or more.", "A Bader charge is not an oxidation state: in a salt it's usually smaller, and in an alloy it also counts how the atoms share the space.", "Our own script averages the atoms' charges, and gives any maximum of the density on a bond between two like atoms of a non-metal or metalloid to those atoms.", "Electrons between the atoms, as in an electride, count as an atom's unless the density has a maximum there.", "The values leave out spin–orbit coupling."], "values": {"mean_charges_e": {"Ca": 1.49, "Ag": 0.17, "Au": -0.45}, "charges_of_unlike_sites_e": {"Au1": -0.31, "Au2": -0.16, "Au3": -0.16, "Au4": -0.6, "Au5": -0.65}, "mean_basin_volumes_Å3": {"Ca": 13.9, "Ag": 18.0, "Au": 23.7}}, "structure": {"cell": {"a": 3.983, "c": 13.367}, "sites": [["Ca", "2g", 0, 0.5, 0.2515], ["Ag", "1a", 0, 0, 0], ["Au", "1b", 0.5, 0.5, 0], ["Au", "1c", 0.5, 0.5, 0.5], ["Au", "1d", 0, 0, 0.5], ["Au", "2g", 0, 0.5, 0.6509], ["Au", "2g", 0, 0.5, 0.8504]], "relaxed_in": "r²SCAN", "starting_structure": "a calculated one from the Alexandria database"}, "ground_state": {"method": "r²SCAN", "program": "our DFT code", "energy_above_hull_meV_per_atom": 61, "magnetic_order": "none"}, "run_times": {"this_property": ["Our DFT code, r²SCAN single point with Bader charges (10 atoms, 486 k-points): 82 s on 4 vCPUs (Intel Xeon)."]}}